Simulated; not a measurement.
{"formula": "Mg3MnH7", "space_group": "P6_3/mmc", "property": "dielectric response", "method": {"name": "r²SCAN perturbation theory, at 0 K", "program": "dft"}, "notes": ["The indices and the reflectance, at normal incidence, hold well below the gap and above the vibrations, and the polarisability is by Clausius and Mossotti's relation. A single permittivity is a mean over directions, and the single index and the reflectance follow from the mean electronic permittivity. The principal indices are listed lowest first, and the birefringence is their spread.", "Tensors have x along a and y in the plane of a and b, and a Born tensor is that of the atom at its site's listed position, with a row for each direction of the field. An element's sites are numbered in the structure's order.", "The listed frequencies are harmonic, at Γ and transverse, with each degenerate set given once, and a negative one is imaginary. Stability away from Γ wasn't calculated.", "The remaining notes are on the crystal's structure and ground state.", "The gap in r²SCAN is typically 20 to 30% too narrow, by our tests."], "values": {"static_permittivity": null, "electronic_permittivity": 4.63, "ionic_permittivity": null, "refractive_index": 2.15, "principal_refractive_indices": [2.107, 2.172, 2.172], "birefringence": 0.065, "reflectance_below_the_gap": 0.133, "electronic_polarisability_Å3_per_formula_unit": 12.4, "static_permittivity_tensor": null, "electronic_permittivity_tensor": [[4.72, 0, 0], [0, 4.72, 0], [0, 0, 4.44]], "born_charges_e": [{"site": "Mg1", "mean": 1.96, "tensor": [[1.61, 0, 0], [0, 1.61, 0], [0, 0, 2.66]]}, {"site": "Mg2", "mean": 1.94, "tensor": [[2.17, 0, 0], [0, 2.17, 0], [0, 0, 1.49]]}, {"site": "Mn", "mean": -3.56, "tensor": [[-3.78, 0, 0], [0, -3.78, 0], [0, 0, -3.13]]}, {"site": "H1", "mean": -1.05, "tensor": [[-0.91, 0, 0], [0, -0.91, 0], [0, 0, -1.32]]}, {"site": "H2", "mean": -0.21, "tensor": [[0.07, 0, 0], [0, -0.49, -0.3], [0, -0.33, -0.2]]}], "infrared_active_frequencies_cm-1": [98, 216, 296, 395, 547, 719, 968, 1022, 1512, 1674, 1743], "permittivity_that_each_adds": null, "other_optical_frequencies_cm-1": [-109, -103, 97, 117, 214, 222, 241, 251, 254, 301, 378, 390, 464, 553, 612, 613, 624, 713, 963, 969, 973, 1012, 1108, 1115, 1587, 1665, 1714, 1721, 1764, 1770, 1772], "highest_polar_longitudinal_frequency_cm-1": 1763}, "structure": {"cell": {"a": 4.646, "c": 10.197}, "sites": [["Mg", "2b", 0, 0, 0.25], ["Mg", "4f", "1/3", "2/3", 0.0655], ["Mn", "2a", 0, 0, 0], ["H", "2c", "1/3", "2/3", 0.25], ["H", "12k", 0.1633, 0.3266, 0.5932]], "relaxed_in": "r²SCAN", "starting_structure": "a calculated one from the Materials Project"}, "ground_state": {"method": "r²SCAN", "program": "dft", "energy_above_hull_meV_per_atom": 0, "magnetic_order": "none"}, "notes_on_the_results": {"notes": ["The static permittivity is too unsure to count as a result. A vibration at Γ is imaginary, at 109i cm⁻¹, so in r²SCAN the crystal would distort, unless zero-point motion or heat holds it. The ions' response holds only at a minimum. Moving the atoms along the vibration at 109i cm⁻¹ would lower the space group to P-31c. As calculated, the static permittivity would be 42.3 in the plane of a and b and 7.94 along c, with a mean of 30.8.", "The lowest optical vibration's kinetic energy is 100% H, and the highest one's 100% H.", "By site, the lowest vibration's kinetic energy is 100% H2.", "The structure's symmetry forbids piezoelectricity."], "on_the_method": {"known_error": "In our tests against measurements, in r²SCAN, electronic permittivities under 5, in transition metals' compounds, were typically 10% off (4 crystals)."}}, "run_times": {"this_property": ["r²SCAN DFPT Γ-point phonons, permittivity and Born charges with their ground state (22 atoms, 108 k-points, further k-points of its own for the field's response): 25 s on 16 vCPUs (AMD EPYC)."]}}